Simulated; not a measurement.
{"formula": "Mn2SnSe4", "space_group": "Pnma", "property": "dielectric response", "method": {"name": "r²SCAN+rVV10 finite displacements for the vibrations and the Born charges, by forces and Berry phases, and PBEsol+U (U = 3.9 eV on Mn) perturbation theory for the electronic permittivity, at 0 K, in its magnetic order", "program": "dft", "known_error": "In our tests on magnetic insulators, nearly all with a U, PBEsol's electronic permittivity on its own structures was typically 17% above the measured one (17 crystals, whose mean errors ran from 5 to 40%), and in CrN, where it stood in as it does here, both permittivities were about 35% above those of one measured film."}, "notes": ["The indices and the reflectance, at normal incidence, hold well below the gap and above the vibrations, and the polarisability is by Clausius and Mossotti's relation. A single permittivity is a mean over directions, and the single index and the reflectance follow from the mean electronic permittivity. The principal indices are listed lowest first, and the birefringence is their spread.", "Tensors have x along a and y in the plane of a and b, and a Born tensor is that of the atom at its site's listed position, with a row for each direction of the field. An element's sites are numbered in the structure's order.", "The listed frequencies are harmonic, at Γ and transverse, with each degenerate set given once. Stability away from Γ wasn't calculated.", "The values leave out spin–orbit coupling.", "The remaining notes are on the crystal's structure and ground state.", "Without a U, the gap in r²SCAN+rVV10 of a compound with moments on an open d shell can be several times too narrow.", "r²SCAN+rVV10 can choose the wrong magnetic order, or give one to a crystal that really has none."], "caution": "Some of these results are doubtful; see the notes after them.", "values": {"static_permittivity": 16.1, "electronic_permittivity": 9.24, "ionic_permittivity": 6.84, "refractive_index": 3.04, "principal_refractive_indices": [2.927, 2.946, 3.238], "birefringence": 0.311, "reflectance_below_the_gap": 0.255, "electronic_polarisability_Å3_per_formula_unit": 29.8, "static_permittivity_tensor": [[14.6, 0, 0], [0, 16.3, 0], [0, 0, 17.3]], "electronic_permittivity_tensor": [[8.68, 0, 0], [0, 8.57, 0], [0, 0, 10.5]], "born_charges_e": [{"site": "Mn1", "mean": 2.5, "tensor": [[2.15, -0.56, -0.2], [-0.42, 2.53, 0.31], [0.03, 0.06, 2.82]]}, {"site": "Mn2", "mean": 2.84, "tensor": [[3.08, 0, -0.06], [0, 2.78, 0], [0.03, 0, 2.65]]}, {"site": "Sn", "mean": 2.88, "tensor": [[2.37, 0, 0.06], [0, 2.58, 0], [0.03, 0, 3.69]]}, {"site": "Se1", "mean": -2.08, "tensor": [[-2.5, 0, -0.16], [0, -1.53, 0], [-0.34, 0, -2.22]]}, {"site": "Se2", "mean": -1.79, "tensor": [[-1.52, 0, 0.13], [0, -1.31, 0], [0.12, 0, -2.54]]}, {"site": "Se3", "mean": -2.17, "tensor": [[-1.8, -0.2, 0.08], [-0.36, -2.52, 0.18], [0.13, 0.27, -2.2]]}], "infrared_active_frequencies_cm-1": [39, 50, 63, 67, 71, 74, 76, 81, 87, 88, 94, 115, 118, 120, 124, 138, 139, 146, 147, 150, 155, 160, 168, 177, 183, 193, 195, 196, 218, 221, 229, 239, 251, 259, 261], "permittivity_that_each_adds": [0.04, 0.17, 0.0, 0.0, 0.5, 0.02, 0.01, 0.01, 0.06, 0.01, 0.09, 0.17, 0.43, 0.62, 0.15, 0.19, 0.8, 0.22, 0.02, 1.28, 0.09, 0.07, 0.26, 0.09, 0.15, 0.19, 0.09, 0.3, 0.06, 0.09, 0.27, 0.2, 0.0, 0.18, 0.0], "other_optical_frequencies_cm-1": [35, 46, 51, 52, 54, 56, 60, 63, 73, 76, 78, 87, 88, 89, 98, 99, 99, 101, 105, 107, 108, 109, 114, 130, 131, 138, 138, 142, 145, 145, 147, 150, 154, 164, 181, 190, 196, 198, 205, 227, 228, 228, 233, 236, 260, 260], "highest_polar_longitudinal_frequency_cm-1": 269}, "structure": {"cell": {"a": 13.452, "b": 7.789, "c": 6.496}, "sites": [["Mn", "4a", 0, 0, 0], ["Mn", "4c", 0.2309, 0.25, 0.5009], ["Sn", "4c", 0.4116, 0.25, 0.0801], ["Se", "4c", 0.081, 0.25, 0.244], ["Se", "4c", 0.4078, 0.25, 0.694], ["Se", "8d", 0.1701, 0.0019, 0.7626]], "relaxed_in": "r²SCAN+rVV10", "starting_structure": "a calculated one from the Materials Project"}, "ground_state": {"method": "r²SCAN+rVV10", "program": "dft", "energy_above_hull_meV_per_atom": 35, "magnetic_order": "antiferromagnetic"}, "notes_on_the_results": {"notes": ["Perturbation theory here doesn't take r²SCAN with spin, so the electronic permittivity is PBEsol+U's, on the same structure. HSE06 gave no electronic permittivity. One of its runs stopped before its end. So PBEsol stood in for HSE06, with a U of 3.9 eV on Mn. In our tests PBEsol+U's value was 8 to 34% above HSE06's in seven magnets, and 81% in one with a narrow gap, so it doesn't compare well with another crystal's in HSE06.", "Of the 6.84 that the ions add to the mean permittivity, 1.28 comes from the vibration at 150 cm⁻¹ (kinetic energy 57% Se and 35% Mn), 0.80 from that at 139 cm⁻¹ (54% Se and 46% Mn) and 0.62 from that at 120 cm⁻¹ (66% Se and 29% Mn). The lowest vibration that adds 0.1 or more is at 50 cm⁻¹ (50% Se, 37% Mn and 13% Sn), and adds 0.17. The polar vibrations' mean frequency, weighted by what each adds and taken over inverse squares, is 121 cm⁻¹. That leaves out those under 50 cm⁻¹, which together add only 0.04.", "The lowest optical vibration's kinetic energy is 54% Se, 25% Mn and 21% Sn, and the highest one's 54% Se and 45% Sn.", "With so narrow a gap the electronic permittivity can be far off.", "The structure's symmetry forbids piezoelectricity.", "For comparison, the crystal was relaxed again and calculated wholly in PBEsol, with a U of 3.9 eV on Mn, without dispersion forces. Its volume there is 1.9% larger. Its gap on the k-mesh is then 0.63 eV. That gives a mean electronic permittivity of 9.08 and a static one of 15.3, with the lowest vibration at 32 cm⁻¹. That relaxation, and any run in PBEsol with phonons or Berry phases, count in this record's times, but not in its values."]}, "run_times": {"this_property": ["r²SCAN+rVV10 finite-difference Γ-point phonons with their ground state (28 atoms, 72 k-points, spin-polarised): 45 min on 16 vCPUs (AMD EPYC).", "r²SCAN+rVV10 single point with Berry-phase polarisation, 26 runs (28 atoms, 90 k-points, spin-polarised): 46 s to 2.3 min each on 16 vCPUs (AMD EPYC), summing to 45 min.", "HSE06 single point (28 atoms, 18 k-points, spin-polarised): 1.9 min on 16 vCPUs (AMD EPYC).", "HSE06 DFPT permittivity and Born charges with their ground state, unfinished (28 atoms, 18 k-points, spin-polarised): 10 h on 32 vCPUs (AMD EPYC).", "PBEsol+U single point (28 atoms, 18 k-points, spin-polarised): 24 s on 4 vCPUs (AMD EPYC).", "PBEsol+U single point, 3 runs (28 atoms, spin-polarised): from 23 s to 28 s (both of those: 72 k-points) on 16 vCPUs (AMD EPYC), summing to 76 s.", "PBEsol+U single point with band energies, 6 runs (28 atoms, 72 k-points, spin-polarised): from 20 s (bands at 10 k-points) to 1.9 min (bands at 95 k-points) on 16 vCPUs (AMD EPYC), summing to 6.7 min.", "PBEsol+U DFPT permittivity and Born charges with their ground state (28 atoms, 72 k-points, further k-points of its own for the field's response, spin-polarised): 15 min on 16 vCPUs (AMD EPYC).", "PBEsol+U relaxation (28 atoms, 36 k-points, spin-polarised, 6 steps): 39 s on 16 vCPUs (AMD EPYC).", "PBEsol+U DFPT Γ-point phonons, permittivity and Born charges with their ground state (28 atoms, 72 k-points, further k-points of its own for the field's response, spin-polarised): 33 min on 16 vCPUs (AMD EPYC).", "Together these used 360 vCPU-hours."]}}